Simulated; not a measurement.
{"formula": "Sc3IrCu", "space_group": "Cmcm", "property": "Mössbauer parameters", "of": {"nucleus": "193Ir"}, "method": {"name": "r²SCAN", "program": "dft", "known_error": "These runs use's own PAW data, which differ from the ground state's."}, "notes": ["Spin–orbit coupling is left out, which can move the gradients at and beside Ir. In our tests it moved some heavy elements' by next to nothing, and Bi's in Bi₂Se₃ by over half."], "values": {"sites": {"Ir": {"isomer_shift_mm_per_s": 2.37, "quadrupole_splitting_mm_per_s": 0.12, "Vzz_1e21_V_per_m2": 0.77, "asymmetry": 0.45, "Vzz_axis": "along b"}}}, "structure": {"cell": {"a": 4.56, "b": 17.98, "c": 4.56}, "sites": [["Sc", "4c", 0, 0.0734, 0.25], ["Sc", "4c", 0, 0.2502, 0.25], ["Sc", "4c", 0, 0.4273, 0.25], ["Ir", "4c", 0, 0.6578, 0.25], ["Cu", "4c", 0, 0.8392, 0.25]], "relaxed_in": "r²SCAN", "starting_structure": "a calculated one from the Alexandria database"}, "ground_state": {"method": "r²SCAN", "program": "dft", "energy_above_hull_meV_per_atom": 57, "magnetic_order": "none"}, "notes_on_the_results": {"notes": ["The parameters are for atoms at rest. Velocities are for the γ ray of 73 keV. The splitting has the sign of eQVzz, for the ground level's tabulated quadrupole moment Q of +751 mb (Stone, IAEA, INDC(NDS)-0833, 2021).", "At Ir, a coarser mesh of k-points changes the quadrupole splitting by 0.01 mm/s.", "By Löwdin's projections in the DFT code, Ir's d orbitals hold 8.15 electrons, and dxy + dx²−y² − (dxz + dyz)/2 − dz² is −0.02, with z along the axis of Vzz. These counts move charge from anions to cations, so they compare only between sites with like neighbours, and to about 0.03 electron. A positive imbalance makes Vzz more positive, but uneven p orbitals, which aren't counted, often outweigh it.", "The isomer shift is against Ir metal, from the density at the nucleus by a straight line that is fitted to the measured shifts of 7 sites. So few sites make the known error itself unsure, and five of them are complex ions, which we calculated in salts of our own choice."]}, "run_times": {"this_property": ["r²SCAN single point with electric field gradients (10 atoms, 2,160 k-points): 3.5 min on 4 vCPUs (Intel Xeon).", "r²SCAN single point with electric field gradients on a coarser k-mesh as a check (10 atoms, 1,008 k-points): 57 s on 4 vCPUs (Intel Xeon).", "r²SCAN single point (10 atoms, 448 k-points): 51 s on 4 vCPUs (AMD EPYC).", "Together these used 21 vCPU-minutes."]}}